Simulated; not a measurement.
{"formula": "KTaO3", "space_group": "Pm-3m", "property": "relaxed structure and ground state", "method": {"name": "B3LYP", "program": "dft", "in_general": "The crystal is relaxed with density functional theory in a plane-wave PAW code, using B3LYP, a hybrid functional that was fitted to molecules, with a fifth of exact exchange, with spin. DFT starts from a learned potential's guess (PET-MAD or PET-OMat) where that lies near the starting structure, and from the starting structure too where the guess goes far. A few collinear magnetic orders are tried wherever a moment survives, and the relaxation keeps the starting symmetry unless such an order lowers it. All this is at 0 K, for perfectly ordered crystals, without zero-point energy, spin–orbit coupling, a Hubbard U or long-range dispersion forces. Here r²SCAN relaxes each crystal first and searches its magnetic orders. B3LYP then relaxes it again on a coarser k-mesh, and its energy is corrected to the usual mesh by the change that r²SCAN shows between the two. In HSE06, where we tested it, that leaves an error of about 2 meV per atom in an insulator, and up to 20 in a metal. Where both functionals give a crystal no moments and a gap of over 0.15 eV, and r²SCAN shows that the coarser mesh displaces its structure, that is corrected in the same way."}, "values": {"volume_Å3_per_atom": 12.96, "density_g_per_cm3": 6.87, "formation_energy_eV_per_atom": -2.917, "band_gap_eV": 3.87, "least_direct_gap_eV": 4.5, "magnetic_order": "none"}, "structure": {"cell": {"a": 4.017}, "sites": [["K", "1a", 0, 0, 0], ["Ta", "1b", 0.5, 0.5, 0.5], ["O", "3c", 0, 0.5, 0.5]], "relaxed_in": "B3LYP", "starting_structure": "a measured one from the Crystallography Open Database", "before_relaxation": {"space_group": "Pm-3m", "cell": {"a": 3.988}, "sites": [["K", "1a", 0, 0, 0], ["Ta", "1b", 0.5, 0.5, 0.5], ["O", "3c", 0, 0.5, 0.5]]}}, "measured": ["Measured at 298 K: a = 3.988 Å (Zhurova et al., Acta Crystallographica B, 2000; COD 2102087). The relaxed volume is 2.2% larger."], "notes_on_the_results": {"notes": ["Relaxed KTaO₃: space group Pm-3m, 5 atoms in the primitive cell, 12.96 Å³ per atom, 6.87 g/cm³", "Neighbours: K has 12 O at 2.84 Å [KO₁₂ cuboctahedron]. Ta has 6 O at 2.01 Å [TaO₆ octahedron]. O has 2 Ta at 2.01 Å (180° apart) and 4 K at 2.84 Å. The shortest K–Ta distance is 3.48 Å.", "Formation energy: −2.917 eV per atom, from bcc K (space group Im-3m), bcc Ta (space group Im-3m) and O₂ molecules.", "Magnetism: no moments.", "r²SCAN had relaxed the crystal to 12.71 Å³ per atom.", "Band gap (B3LYP): 3.87 eV, indirect, from R to Γ. The least direct gap is 4.50 eV, at Γ. On this structure r²SCAN's gap is 2.57 eV, and its least direct gap is 3.22 eV."]}, "run_times": {"this_calculation": ["r²SCAN single point, 4 runs (5 atoms): from 1 s (5×5×5 k-mesh) to 3 s (128 k-points, spin-polarised) on 4 vCPUs (Intel Xeon), summing to 8 s.", "r²SCAN relaxation (5 atoms, 128 k-points, 4 steps): 3 s on 4 vCPUs (Intel Xeon).", "B3LYP relaxation (5 atoms, 5×5×5 k-mesh, 4 steps): 76 s on 16 vCPUs (Intel Xeon).", "r²SCAN single point with band energies, 2 runs (5 atoms, 128 k-points): 1 s (bands at 4 k-points) and 2 s (bands at 45 k-points) on 4 vCPUs (Intel Xeon 6975P-C).", "B3LYP single point (5 atoms, 128 k-points): 4 s on 16 vCPUs (Intel Xeon).", "Together these used 22 vCPU-minutes."]}}